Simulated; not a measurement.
{"formula": "KFeTc2O8", "space_group": "C2/m", "property": "orbital make-up of the electronic states", "method": {"name": "r²SCAN+U (U = 2.5 eV on Fe), with Löwdin's projections of the states", "program": "our DFT code", "known_error": "In our tests on eleven compounds of Cr to Ni, VASP's U, which acts on other orbitals than our DFT code's, gave the d states 1 to 9 points more of the valence edge, in one made the lowest empty state another band's, and moved the d states' centre up by up to 0.4 eV and the anion's p down by up to 0.6 in the five where those were compared, while another choice of orbitals often changes a share by 10 to 60% of itself."}, "notes": ["Our DFT code projects the states on free atoms' orbitals, made orthogonal by Löwdin's method, and our own script averages over energy, so counts and shares are approximate.", "A shell's centre is the mean energy of the middle 80% of its filled states, over all its element's atoms, and its marks are the means around their 10% and 90% points. Its count includes its share of the bonds, so a formally empty shell has one too.", "What a shell has below the lowest energy that is counted, as in the 2s bands of N, O and F, is left out, so its count can be short.", "Energies are from the Fermi level, and states are counted down to −12 eV, or −17 for K 3p. A shell may have gaps between its marks, so its centre is a mean and needn't be a level. Weight in a distant band can pull a mark far out, and the centre too.", "The U lowers the filled states of the shell that it acts on and raises the empty ones, so these figures depend on its size.", "Densities of states are of both spins, and are converged to about 5%, except beside narrow peaks and in dips. Those at the Fermi level are averaged over about 0.1 eV, so beside a steep edge they take in its tail.", "The empty d shell of K isn't projected on, though those of Ca, Sr and Ba are. So the other atoms' figures take in part of that weight, and can read up to about a fifth higher than they would beside one of those three.", "The rest of the states lies in shells that aren't named, such as most elements' outer s, or in no orbital, as between the atoms. Most metals' empty p shells aren't projected on, so their neighbours' counts and shares take in part of that weight.", "The remaining notes are on the crystal's structure and ground state.", "r²SCAN+U can choose the wrong magnetic order, or give one to a crystal that really has none.", "With a U, an order of the d orbitals can distort a crystal far more than it really does."], "caution": "The crystal's structure or ground state is in some doubt; see the notes after the results.", "structure": {"cell": {"a": 9.944, "b": 5.709, "c": 7.012, "beta": 90.12}, "sites": [["K", "2a", 0, 0, 0], ["Fe", "2c", 0, 0, 0.5], ["Tc", "4i", 0.3328, 0, 0.2455], ["O", "4i", 0.1659, 0, 0.3209], ["O", "4i", 0.3362, 0, 0.0004], ["O", "8j", 0.0851, 0.2501, 0.6706]], "relaxed_in": "r²SCAN+U (U = 2.5 eV on Fe)", "starting_structure": "a calculated one from the Alexandria database"}, "values": {"filled_shells": {"K 3p": {"electrons_per_atom": 6.0, "centre_eV": -14.13, "lower_mark_eV": -14.2, "upper_mark_eV": -14.0}, "Fe 3d": {"electrons_per_atom": 6.1, "centre_eV": -4.64, "lower_mark_eV": -7.8, "upper_mark_eV": -1.4}, "Tc 4d": {"electrons_per_atom": 4.3, "centre_eV": -7.31, "lower_mark_eV": -8.3, "upper_mark_eV": -4.0}, "O 2p": {"electrons_per_atom": 4.8, "centre_eV": -5.35, "lower_mark_eV": -7.9, "upper_mark_eV": -3.6}}, "states_at_the_fermi_level_per_eV_per_atom": 0.29, "mean_states_per_eV_per_atom_in_ranges_from_the_fermi_level": {"−1.5 to 0 eV": 0.11, "−0.3 to 0 eV": 0.24, "0 to 0.3 eV": 0.4, "0 to 1.5 eV": 0.39}, "shares_at_the_fermi_level_percent": {"Tc 4d": 47, "O 2p": 42, "Fe 3d": 7, "the rest": 4}, "states_at_the_fermi_level_per_eV_per_atom_of_its_element": {"Fe 3d": 0.26, "Tc 4d": 0.83, "O 2p": 0.18}}, "ground_state": {"method": "r²SCAN+U", "program": "our DFT code", "energy_above_hull_meV_per_atom": 100, "magnetic_order": "ferromagnetic", "kind_of_order_is_decided_in_this_method": false}, "notes_on_the_results": {"notes": ["Within 1.5 eV of the Fermi level the density of states, per eV and atom and averaged over about 0.1 eV, is highest (1.08) at +0.70 eV. It stays above half of that from +0.53 to +0.83 eV. Unaveraged, it is under 0.002, as in a gap or a very light band, from about −2.73 to −1.13 eV.", "The remaining notes are on the crystal's structure and ground state.", "The crystal's structure is within 0.1 Å of space group P-3m1.", "The crystal's relaxation began in space group P-3m1 with 12 atoms in the primitive cell, and didn't keep that symmetry.", "The magnetic order is undecided, since the lowest states are too close to rank with confidence.", "The electrons with a U may settle in several states, and this is the lowest that a search found in this cell.", "The ground state's Fermi level lies about 0.4 eV above a gap of about 0.4 eV, with 1 electron between them for every 12 atoms.", "The crystal comes out as a metal with its U, which suits insulators: a U favours moments, and an order of charges or orbitals that would open a gap can be missed."]}, "run_times": {"this_property": ["Our DFT code, r²SCAN+U single point with density of states (12 atoms, 245 k-points, 1,690-point k-mesh for the density of states, spin-polarised): 1.8 min on 16 vCPUs (Intel Xeon)."]}}